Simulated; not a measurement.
{"formula": "Mg16Al12S", "space_group": "R3m", "property": "plasma frequency and Fermi velocity", "method": {"name": "r²SCAN", "program": "The DFT code and BoltzTraP2 26.3.1", "known_error": "In our tests on 28 metals, its plasma frequencies missed the measured ones by 13% in the median and were mostly too high, most of all in the magnets Fe and FeSn, at 1.7 and 2.6 times the measured."}, "notes": ["BoltzTraP2 interpolated the bands from 891 irreducible k-points. The sums over the Fermi surface are at 300 K, without spin–orbit coupling. The plasma frequency is Drude's, unscreened. All electrons are taken to have one mean free path λ, which isn't calculated. Correlations that make electrons heavier are left out."], "structure": {"cell": {"a": 14.6, "c": 9.303}, "sites": [["Mg", "3a", 0, 0, 0], ["Mg", "9b", 0.094, 0.906, 0.4608], ["Mg", "9b", 0.116, 0.884, 0.8556], ["Mg", "9b", 0.1998, 0.8002, 0.0822], ["Mg", "18c", 0.0446, 0.3596, 0.331], ["Al", "9b", 0.2047, 0.7953, 0.5776], ["Al", "9b", 0.27, 0.73, 0.3544], ["Al", "18c", 0.1462, 0.48, 0.8124], ["S", "3a", 0, 0, 0.3699]], "relaxed_in": "r²SCAN", "starting_structure": "a calculated one from the Alexandria database"}, "values": {"plasma_frequency_eV": 3.04, "rms_fermi_velocity_1e5_m_per_s": 4.52, "resistivity_times_mean_free_path_1e-16_ohm_m2": 26.4, "lowest_plasma_frequency_eV": 2.75, "highest_plasma_frequency_eV": 3.18, "resistivity_times_mean_free_path_along_best_axis_1e-16_ohm_m2": 24.7, "resistivity_times_mean_free_path_along_worst_axis_1e-16_ohm_m2": 30.5}, "ground_state": {"method": "r²SCAN", "program": "dft", "energy_above_hull_meV_per_atom": 103, "magnetic_order": "none"}, "notes_on_the_results": {"notes": ["The plasma frequency is 3.18 eV in the ab plane and 2.75 along c, with a root mean square of 3.04. On their own k-mesh, these sums have 0.34 states per eV and atom at the Fermi level.", "The resistivity times λ is 24.7 × 10⁻¹⁶ Ω m² in the ab plane and 30.5 along c, with a harmonic mean of 26.4."]}, "run_times": {"this_property": ["r²SCAN single point with band energies, 9 runs (29 atoms, 5×5×5 k-mesh): from 26 s (bands at 26 k-points) to 4.8 min (bands at 891 k-points) on 16 vCPUs (Intel Xeon), summing to 19 min.", "BoltzTraP2, band interpolation and Boltzmann transport, 5 runs (29 atoms, 11 bands): from 3 s (26 irreducible k-points) to 7 s (891 irreducible k-points) on 4 vCPUs (Intel Xeon), summing to 21 s.", "Together these used 5.2 vCPU-hours."]}}